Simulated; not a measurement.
{"property": "XPS core-level shifts at a defect", "host": "β-Ga₂O₃", "formula": "Ga2O3", "space_group": "C2/m", "defect": "N on a site of O next to S on a site of O", "symbol": "N_O–S_O(+3)", "charge": 3, "series": ["Core-level shifts of N in β-Ga₂O₃", "Core-level shifts of S in β-Ga₂O₃", "Core-level shifts of the host's atoms around a guest on a site of O next to S on a site of O in β-Ga₂O₃"], "method": "Every value is calculated by DFT, and not measured, in the plane-wave PAW program VASP 6.6.1. The cell has 170 sites, on a lattice from r²SCAN in our DFT code, with one mean-value k-point, a cutoff of 410 eV, a finer grid for the density than usual and the PAW files Ga_d_GW, N, O and S_GW. The start is the lowest state of this charge in an earlier search of many sites, shapes and spins, in r²SCAN and HSE06. Its relaxation is in the meta-GGA r²SCAN, as a closed shell. That state's bonds, charges and core levels are used to choose at most three atoms, within 5.5 Å of the defect. On that structure, r²SCAN, the screened hybrid HSE06 and the GGA PBEsol give each one's binding energy as the difference of two total energies (ΔSCF), without and with a whole core hole. Its electron leaves the cell, the valence electrons relax, and the atoms and the other core electrons are held. The hole has no spin, and there is no spin–orbit coupling. Such an energy holds a constant of the PAW file, so only its shift is given, from a reference in the same supercell. Our own code aligns each cell with the perfect one by its far atoms' core levels, and takes out the potential of a charged defect's images, as Kumagai and Oba's point charges (Phys. Rev. B 89, 195205) in the crystal's calculated static permittivity. Bader charges are from critic2, with the smooth valence density summed in the whole density's basins, so they can differ from all-electron ones. The warm-ups start from neutral atoms' density, which in a charged cell draws a harmless warning from VASP's mixer (BRMIX).", "definitions": "A positive shift is to a higher binding energy. It's that between two peaks of one sample, with one Fermi level, in the limit of few defects. A defect that moves the Fermi level also moves all the peaks together, which isn't counted. A charged defect's own potential is counted, with no screening by free carriers or by a nearby defect of the other sign. The initial-state part is from the Kohn–Sham core level in the ground state, and the screening part is the rest, which is negative where the electrons screen the hole better than at the reference. The final state is the one that an SCF with a closed shell reached, and there are no satellites, widths or intensities. Few atoms lie beside a dilute defect, so a shift doesn't show that its peak could be seen. A small v is a vacancy.", "lab_check": "This method missed its lab check, whose mark was a mean miss of 25%. On 36 shifts of a host's atom with one or two known bonds changed, r²SCAN's mean miss was 0.63 eV, or 56% of the measured shifts' mean size (59% in HSE06 and 52% in PBEsol). Of the 34 that were measured at 0.3 eV or more, it gave 33 the right sign and 1 almost no shift, but it gave the smaller shift of Si–H in silicon the wrong sign. All are lines of O, C, Si, Ge or As, so no metal's line was checked, and none was measured at a lone defect in a bulk crystal. They are of the same bond at a surface, at an interface or in a film, where its strain, screening and charge differ. Our shift was too large in 13 of the 14 where our defect was charged (mostly O–H), and too small in 15 of the 22 where it was neutral. On 6 shifts between two forms of a guest, mostly in heavily doped or implanted samples, r²SCAN's mean miss was 2.55 eV (89%), with every sign right. Most of that miss is from two shifts in SiO₂ between forms of opposite charge, which it made about 2.5 times too large.", "known_error": "In our tests in r²SCAN, a cell about twice as large moved 35 shifts at 16 charged defects by a mean 0.02 eV (1.5% of their mean size) and at most 0.08, and 12 shifts at 6 neutral ones by a mean 0.04 eV (6%) and at most 0.15, at a deep defect in silicon. A cutoff of 600 eV with harder PAW files for the light elements moved 20 shifts by a mean 0.01 eV (0.7%). Like atoms' core levels in the perfect cells differ by up to 0.04 eV, and mostly by under 0.01, so a shift of under 0.1 eV means little. Searching 61 defects again, with three times the random moves, found a lower state at 7 of their 183 stable charges (4%).", "notes": ["In our tests on a few gas molecules, the frozen core of this PAW file for S made S 2p shifts about 6% larger than all-electron ΔSCF's in PySCF."], "lines": [{"line": "N 1s", "atom": "N1", "which": "the defect's own N", "neighbours_in_r²SCAN": "1 S at 1.62 Å and 3 Ga at 1.95 to 2.26 Å", "Bader_charge_in_r²SCAN_e": -1.53, "against": "the line of N_O(-1) in the same crystal", "shift_eV": {"r²SCAN": 3.48, "HSE06": 3.5, "PBEsol": 3.24}, "agreement_between_methods": "The three methods agree on the sign. They span 0.26 eV, or 8% of their mean size.", "parts_in_r²SCAN_eV": {"initial_state": 3.43, "screening": 0.05}, "alignment_and_images_included_in_r²SCAN_eV": 1.24, "reference_sites_in_r²SCAN": [{"neighbours": "4 Ga at 1.85 to 1.97 Å", "Bader_charge_e": -1.59}]}, {"line": "S 2p", "atom": "S2", "which": "the defect's own S", "neighbours_in_r²SCAN": "1 N at 1.62 Å, 1 O at 1.66 Å and 2 Ga at 2.36 to 2.46 Å", "Bader_charge_in_r²SCAN_e": 0.93, "against": "the line of S_O(0) in the same crystal", "shift_eV": {"r²SCAN": 4.92, "HSE06": 5.07, "PBEsol": 4.61}, "agreement_between_methods": "The three methods agree on the sign. They span 0.46 eV, or 9% of their mean size.", "parts_in_r²SCAN_eV": {"initial_state": 4.79, "screening": 0.13}, "alignment_and_images_included_in_r²SCAN_eV": 0.87, "reference_sites_in_r²SCAN": [{"neighbours": "3 Ga at 2.18 to 2.28 Å", "Bader_charge_e": -0.97}]}, {"line": "O 1s", "atom": "O3", "which": "the O whose bonds the defect changes most, or one of several such, which is on or near a site of its own, 1.7 Å from the nearest part of the defect", "neighbours_in_r²SCAN": "1 S at 1.66 Å and 2 Ga at 1.93 to 2.26 Å", "Bader_charge_in_r²SCAN_e": -1.22, "against": "the line of O on the same kind of site in the perfect crystal", "shift_eV": {"r²SCAN": 2.56, "HSE06": 2.63, "PBEsol": 2.41}, "shift_from_the_mean_line_of_all_its_sites_eV": {"r²SCAN": 2.34, "HSE06": 2.4, "PBEsol": 2.19}, "agreement_between_methods": "The three methods agree on the sign. They span 0.22 eV, or 9% of their mean size.", "parts_in_r²SCAN_eV": {"initial_state": 2.81, "screening": -0.25}, "alignment_and_images_included_in_r²SCAN_eV": 0.93, "reference_sites_in_r²SCAN": [{"share": 0.33, "neighbours": "4 Ga at 1.87 to 2.08 Å", "Bader_charge_e": -1.31, "shift_from_the_mean_eV": 0.1}, {"share": 0.33, "neighbours": "3 Ga at 1.84 to 1.94 Å", "Bader_charge_e": -1.3, "shift_from_the_mean_eV": 0.12}, {"is_this_atom's": true, "share": 0.33, "neighbours": "3 Ga at 1.84 to 1.94 Å", "Bader_charge_e": -1.3, "shift_from_the_mean_eV": -0.22}]}], "structure_in_r²SCAN": {"shape": "One N lies 0.33 Å from a 3-fold site of O, with 1 S at 1.62 Å and 3 Ga at 1.95 to 2.26 Å. One S lies between the sites, with 1 N at 1.62 Å, 1 O at 1.66 Å and 2 Ga at 2.36 to 2.46 Å. A 3-fold site of O is empty, 2.79 Å from the N and 1.44 Å from the S. Those two atoms are 1.62 Å apart. Of the host's other atoms, these have drawn apart: O–Ga from 1.94 to 2.72 Å. The empty site of O is of kind 3 of 3, which has 3 Ga at 1.84 to 1.94 Å in the perfect crystal. The site of O that holds N is of kind 3 of 3, which has 3 Ga at 1.84 to 1.94 Å in the perfect crystal.", "largest_force_eV_per_Å": 0.03, "triplet_above_the_closed_shell_at_this_structure_and_k_point_eV": 2.95, "nearest_and_most_shifted_atoms": {"columns": "atom, x, y and z (Å from the defect's middle), Bader charge (e), and initial-state shift (eV; Ga 2p, N 1s, O 1s and S 2p) from its own site in the perfect crystal, or for one of the defect's own atoms from its reference", "rows": ["N1 -1.247 0.539 0.484 -1.53 +3.43", "S2 0.295 0.293 0.061 +0.93 +4.79", "O3 0.900 1.815 -0.191 -1.22 +2.81", "Ga4 -2.052 0.673 -1.283 +1.86 +1.15", "Ga5 -1.824 -0.884 1.922 +1.98 +1.05", "Ga6 1.359 -2.539 -1.914 +1.94 +1.42", "Ga7 1.409 0.712 -2.091 +1.92 +1.96", "Ga8 -1.776 2.222 1.902 +1.98 +1.13", "Ga9 1.562 -0.752 1.754 +1.81 +1.61", "O10 1.500 -0.887 -3.103 -1.29 +1.59", "O11 3.111 0.655 -1.282 -1.28 +1.34", "O12 -0.529 -2.267 -2.326 -1.30 +1.05", "O13 -0.581 0.728 -2.498 -1.30 +1.13", "O14 3.148 -2.329 -1.341 -1.28 +1.12", "Ga15 1.582 2.266 1.554 +1.91 +1.31", "O16 -1.981 0.691 3.226 -1.30 +0.97", "O17 1.506 2.272 -3.126 -1.30 +1.49", "Ga18 1.340 3.893 -1.885 +1.97 +1.32"]}, "references": {"N_O(-1)": "One N lies on a 4-fold site of O, with 4 Ga at 1.85 to 1.97 Å. The site of O that holds N is of kind 1 of 3, which has 4 Ga at 1.87 to 2.07 Å in the perfect crystal.", "S_O(0)": "One S lies 0.43 Å from a 3-fold site of O, with 3 Ga at 2.18 to 2.28 Å. The site of O that holds S is of kind 3 of 3, which has 3 Ga at 1.84 to 1.94 Å in the perfect crystal."}, "primitive_cell_Å": ["0.0000 3.0398 0.0000", "-1.3888 0.0000 5.6410", "6.1283 -1.5199 0.0022"], "supercell_matrix": [[-2, -2, -1], [-4, 1, 0], [1, -1, -2]], "nearest_image_Å": 12.6}, "run_times": ["r²SCAN relaxation in VASP, with core levels and a triplet's single point, 3 runs (170 atoms): 1,278 to 1,731 s each on 16 vCPUs (AMD EPYC).", "r²SCAN relaxation of the perfect cell in VASP, with core levels (170 atoms): 1,010 s on 16 vCPUs (AMD EPYC).", "r²SCAN single point in VASP, and its Bader charges in critic2, 4 runs (170 atoms): 513 to 700 s each on 16 vCPUs (AMD EPYC).", "r²SCAN single points without a core hole and with each, in VASP, from a semilocal warm-up, 4 runs (170 atoms): 945 to 1,848 s each on 16 vCPUs (AMD EPYC, Intel Xeon).", "HSE06 single point without a core hole, in VASP, from a semilocal warm-up, 4 runs (170 atoms): 2,408 to 3,514 s each on 16 vCPUs (AMD EPYC, Intel Xeon).", "HSE06 single point with a core hole, in VASP, from a semilocal warm-up, 8 runs (170 atoms): 2,196 to 3,050 s each on 16 vCPUs (AMD EPYC, Intel Xeon).", "PBEsol single points without a core hole and with each, in VASP, from a semilocal warm-up, 4 runs (170 atoms): 427 to 932 s each on 16 vCPUs (AMD EPYC, Intel Xeon).", "PBEsol single point without a core hole, in VASP, from a semilocal warm-up (170 atoms): 371 s on 16 vCPUs (AMD EPYC)."]}